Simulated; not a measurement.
{"formula": "KDy2Cl7", "space_group": "P2_1/c", "property": "band gap", "method": {"name": "HSE06, without phonons or spin–orbit coupling", "program": "our DFT code"}, "notes": ["Real 4f levels can lie within the gap, and absorb light below it.", "The remaining notes are on the crystal's structure and ground state.", "Dy is calculated as trivalent, with its 4f electrons held in the core, so their moment and levels are left out. Its PAW file is pslibrary's, regenerated with an added f projector that was set by agreement with VASP."], "structure": {"cell": {"a": 6.821, "b": 12.524, "c": 12.46, "beta": 89.74}, "sites": [["K", "4e", 0.1987, 0.2094, 0.4591], ["Dy", "4e", 0.2128, 0.5366, 0.2624], ["Dy", "4e", 0.2903, 0.6611, 0.7535], ["Cl", "4e", -0.0068, 0.7087, 0.3198], ["Cl", "4e", 0.0437, 0.5706, 0.6134], ["Cl", "4e", 0.0783, 0.522, 0.8718], ["Cl", "4e", 0.2638, 0.6847, 0.0995], ["Cl", "4e", 0.4369, 0.0667, 0.6215], ["Cl", "4e", 0.4401, 0.0916, 0.885], ["Cl", "4e", 0.4849, 0.6715, 0.335]], "relaxed_in": "r²SCAN+rVV10", "starting_structure": "a calculated one from the Materials Project"}, "values": {"band_gap_eV": 5.85, "gap_type": "direct", "valence_top_at": "Γ", "conduction_bottom_at": "Γ", "least_direct_gap_eV": 5.85}, "ground_state": {"method": "r²SCAN+rVV10", "program": "our DFT code", "energy_above_hull_meV_per_atom": 0, "band_gap_eV": 4.95, "magnetic_order_without_4f_moments": "none"}, "notes_on_the_results": {"on_the_method": {"known_error": "In our tests on ten ionic halides to which it gave 4 to 6 eV, HSE06 was 1.1 to 2.6 eV narrower than the measured band gap."}}, "run_times": {"this_property": ["Our DFT code, HSE06 single point with band energies (40 atoms, 6 k-points, bands at 6 k-points): 7.1 min on 32 vCPUs (AMD EPYC)."]}}